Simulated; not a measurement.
{"formula": "Cu2ZnGeSe4", "space_group": "I-42m", "property": "point defect", "of": {"defect": "Se vacancy"}, "method": {"name": "HSE06 supercell at one k-point, with the atoms relaxed from where r²SCAN left them after a search in PBEsol, and corrected for its size, with r²SCAN's changes of energy in a larger supercell of 128 atoms", "program": "VASP 6.6.1, with our DFT code for the band gap and the permittivities, and pydefect 0.10.1 for the correction", "known_error": "Seven anion vacancies' levels were 0.5 eV from measured ones on average; those tests had no larger supercell, no relaxation in the hybrid and no host whose gap r²SCAN closes."}, "notes": ["The remaining notes are on the crystal's structure and ground state.", "Another structure of this formula, one from our own calculations in space group I-4, lies 5 meV per atom below the crystal.", "r²SCAN puts Cu's and Ag's filled d levels too high, so such a compound's gap is typically 0.6 to 1.1 eV too narrow, and can close."], "caution": "Some of these results are doubtful; see the notes after them.", "structure": {"cell": {"a": 5.58, "c": 11.187}, "sites": [["Cu", "4d", 0, 0.5, 0.25], ["Zn", "2a", 0, 0, 0], ["Ge", "2b", 0, 0, 0.5], ["Se", "8i", 0.2451, 0.2451, 0.3709]], "relaxed_in": "r²SCAN", "starting_structure": "a calculated one from the Materials Project"}, "values": {"host_band_gap_eV": 0.93, "stable_charges": [0], "further_charges_may_be_stable": true, "transition_levels": []}, "ground_state": {"method": "r²SCAN", "program": "our DFT code", "energy_above_hull_meV_per_atom": 8, "magnetic_order": "none"}, "notes_on_the_results": {"notes": ["Charges from +2 to 0 were calculated, in a supercell of 48 atoms whose images lie 10.4 Å apart. There, at one mean-value k-point, away from Γ, VASP relaxed six defect structures with PBEsol, and then, with r²SCAN, the best at each charge that the defect held. A relaxation stops, often at its first step in the second functional, once it is predicted to gain under 4 meV more in the first or 8 meV in the second, and that gain is counted. One that runs out of steps may have up to 50 meV left. The size correction (after Kumagai and Oba) uses a static permittivity of 12.8 to 13.3 by axis, from our DFT code's perturbation theory with r²SCAN. That functional gives this crystal a direct gap of only 0.09 eV, so the permittivity is a rough one, from a coarse k-mesh that avoids the points of high symmetry.", "VASP then relaxed the perfect cell and one of the defect's structures in HSE06, on the same lattice. The perfect cell's atoms moved by up to 0.04 Å, which gained 0.13 eV, and the defect's structures were given the same moves beforehand. The valence-band top is the perfect cell's highest level, moved by r²SCAN's step from its k-point to the true top. The gap of 0.93 eV is HSE06's by our DFT code on r²SCAN's structure, plus the 0.13 eV by which relaxing widened it at the cell's k-point.", "With r²SCAN, VASP also relaxed the states that are stable or nearly so in a larger supercell, of 128 atoms whose images lie 15.8 Å apart, and corrected them likewise. That changed their energies by −0.03 eV at 0. HSE06 wasn't run in that cell, and its energies at those charges are given the same changes.", "The defect is neutral at every Fermi level, with no level found in the gap. No positive state was found to be stable in the gap. No negative state was found to be stable in the gap.", "Counting from the valence-band top, the study from r²SCAN's energies, in HSE06's gap of 0.80 eV on r²SCAN's structure, has no level in the gap.", "At a charge of 0, its nearest Ge (at first 2.38 Å away) moves about 0.45 Å inwards, its 2 nearest Cu (at first 2.41 Å away) move about 0.55 Å outwards, and its nearest Zn (at first 2.48 Å away) moves about 0.6 Å outwards.", "The defect's own relaxation in HSE06 gained 0.02 eV at 0.", "No run was made at a negative charge, since the search stops where PBEsol shows no level of the defect's own for more electrons, so such a state isn't ruled out."]}, "run_times": {"this_property": ["Our DFT code, r²SCAN single point (8 atoms, 75 k-points): 7 s on 4 vCPUs (AMD EPYC).", "Our DFT code, HSE06 single point with band energies, 2 runs (8 atoms, 5×5×5 k-mesh): 74 s (bands at 2 k-points) and 80 s (bands at 3 k-points) on 16 vCPUs (AMD EPYC).", "Our DFT code, HSE06 single point (8 atoms, 5×5×5 k-mesh): 39 s on 16 vCPUs (AMD EPYC).", "Our DFT code, r²SCAN single point with band energies (8 atoms, 147 k-points, bands at 4 k-points): 9 s on 4 vCPUs (AMD EPYC).", "Our DFT code, r²SCAN DFPT permittivity and Born charges with their ground state (8 atoms, 75 k-points): 11 min on 4 vCPUs (AMD EPYC).", "Our DFT code, r²SCAN DFPT Γ-point phonons with their ground state (8 atoms, 75 k-points): 12 min on 16 vCPUs (AMD EPYC).", "pydefect, finite-size charge corrections, 3 runs: 2 to 3 s each on 4 vCPUs (Intel Xeon), summing to 8 s.", "Its runs, timed or not, include those on the perfect crystal, and the semilocal search for the defect's structures."]}}